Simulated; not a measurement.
{"subject": "Diffusion of one Cu adatom on Ta(100)", "series": ["Adatoms on Ta(100), in which the adatom changes", "Cu adatoms on metals' bcc (100) faces, in which the substrate's metal changes"], "substrate": "The cell has Ta₉₆ and one adatom, in 13.18 × 13.18 Å at 90°, and is 23.7 Å high. It was cut from the bcc crystal (a = 3.294 Å in r²SCAN+rVV10), and its lowest 32 atoms are held. The clean slab was relaxed in each semilocal method, also from one random shake, which found nothing lower by over 0.02 eV. No other reconstruction was tried, whatever the real face does.", "method": {"r²SCAN+rVV10": "Plane-wave PAW in the DFT code, with a cutoff of 450 eV (the middle of a smooth one), 3 × 3 k-points centred on Γ, Gaussian smearing of 0.15 eV extrapolated to zero, and a dipole correction. Sites and saddles were run without spin, unless a test of each found a lower magnetic state. Each site and saddle is converged to 0.03 eV/Å on DFT's own forces, and each saddle's DFT curvature along its path is negative or nearly zero, unless a doubt says otherwise. Forces had an SCF tolerance of 1e-6 eV an atom, which is looser than the default. Each energy had the default, and the program's search for lower electronic states.", "PBEsol": "Converged in the same way at its own lattice constant (-0.4%), with a cutoff of 420 eV. Its points began at r²SCAN+rVV10's, and it had no search of its own for other sites or paths.", "RPBE": "Converged in the same way at its own lattice constant (+1.4%), with a cutoff of 420 eV. Its points began at r²SCAN+rVV10's, and it had no search of its own for other sites or paths.", "search": "The learned potential PET-MAD-S v1.6.0, corrected to this case's 13 r²SCAN+rVV10 points, proposed the structures. From 5 unlike places it found 1 site and traced 1 path between sites, and 2 exchanges with one surface atom, of which DFT followed the lowest if it came within about 0.6 eV of the hops. Every energy here is DFT's, but which sites a saddle joins, and the stability of each point in other directions, rest on that corrected potential. An exchange that DFT didn't follow can still end far below the adatom's lowest site.", "left_out": "The energies have no zero-point or thermal part, and no spin–orbit coupling. The cell is neutral, and the surface has no defects but those named."}, "known_errors": ["Against 87 measured barriers on flat faces, mostly of metals, r²SCAN+rVV10's median error is 26% (0.08 eV), more often too high than too low, which misses our mark of 20%. Between cases that share an adatom or a substrate and differ by over 0.1 eV, it has the right order in 169 of 186 pairs, with a mean error of 47% of the mean difference. The measurements have errors too, and those of different laboratories sometimes differ severalfold. On the 67 that all three have, the median errors are 25% in r²SCAN+rVV10, 26% in PBEsol and 19% in RPBE.", "Against 26 measured adsorption energies of metal atoms, nearly all on metals, r²SCAN+rVV10's median error is 26% (0.53 eV; always guessing the measured median gives 15%), and it binds too strongly in 21. That misses our mark of 10%.", "A harder search from other starts, begun on another potential, was made for 24 random cases of this sort. It changed none of 31 barriers by over 0.03 eV, and 2 more had a value in only one of the searches. Rearranged structures are only met by chance, and it met one over 0.1 eV below the usual search's lowest in 1 of those cases. In one its lowest site was 1.6 eV (20%) higher.", "In 15 random cases on flat metals, two more layers with a finer k-mesh and more vacuum changed barriers by a mean of 0.01 eV (2% of their mean size) and at most 0.03 eV, and adsorption energies by a mean of 0.04 eV (1% or less of their mean size) and at most 0.14 eV. In 1 case the larger cell gave no barrier. In one more the two cells' lowest sites were unlike structures, 2.8 eV apart.", "In 11 random cases on flat metals, a wider cell changed barriers by a mean of 0.01 eV (3% of their mean size) and at most 0.07 eV, and adsorption energies by a mean of 0.04 eV (1% of their mean size) and at most 0.11 eV. In one more the two cells' lowest sites were unlike structures, 1.1 eV apart."], "meanings": "An adsorption energy is from the clean slab and the free atom, and is negative where the atom binds. A barrier for hopping is the highest saddle on the lowest route that was found from the adatom's lowest site to a copy of it, less that site's energy. A structure counts as rearranged, and not as a site, if an atom of the slab has left its place, or if the adatom lies over 2 Å below where it would touch the slab from above (by covalent radii).", "energies_eV": {"barrier for hopping, in the easiest direction": {"r²SCAN+rVV10": 0.747, "PBEsol": 0.752, "RPBE": 0.534}, "adsorption energy": {"r²SCAN+rVV10": -4.004, "PBEsol": -3.992, "RPBE": -3.141}}, "agreement_between_methods": ["The barrier for hopping spans 0.218 eV among these 3 methods, or 32% of their mean size.", "The adsorption energy spans 0.863 eV among these 3 methods, or 23% of their mean size.", "They agree on the sign of each energy that more than one of them gives."], "rates_per_second": {"about": "At 25, 100, 250 and 400 °C, for crossing one copy of that saddle from the site that its barrier counts from, by transition-state theory with no tunnelling or recrossing. Every method takes r²SCAN+rVV10's prefactors, which treat the adatom alone, on a held slab, as a quantum harmonic oscillator. The prefactors haven't been checked against measurements, and an error of 0.1 eV in a barrier changes a rate 49-fold at 25 °C and 5.6-fold at 400 °C.", "hopping, in the easiest direction": {"prefactor": "2.9e12, 2.9e12, 2.9e12, 2.9e12 (from vibrations of 3.3, 3.3 and 4.1 THz at the site, and 3.2 and 4.9 THz across the saddle)", "r²SCAN+rVV10": "6.8e-1, 2.4e2, 1.8e5, 7.4e6", "PBEsol": "5.6e-1, 2.0e2, 1.6e5, 6.8e6", "RPBE": "2.7e3, 1.8e5, 2.1e7, 2.9e8", "fastest_over_slowest": "4.8e3, 8.8e2, 1.3e2, 43"}}, "routes_in_r²SCAN+rVV10": {"barrier for hopping, in the easiest direction": "Routes of this height span the whole plane. On the corrected potential one of them has 1 move, of 3.3 Å, and advances by (3.3, 0.0) Å."}, "sites_and_saddles_in_r²SCAN+rVV10": {"lowest site": {"place": "a fourfold hollow", "nearest_neighbours_A": "4 Ta at 2.69, 1 Ta at 2.83", "height_over_the_clean_slab's_outermost_atom_A": 1.38, "most_displaced_atom_of_the_slab": "Ta, by 0.04 Å", "adatom's_Bader_charge_e": -0.7, "adatom's_Hirshfeld_moment_muB": 0.0, "change_in_the_work_function_eV": 0.1, "atoms_around_the_adatom_A": "Cu 0.00 0.00 0.00; Ta 1.65 1.65 -1.35; Ta -1.65 1.65 -1.35; Ta 1.65 -1.65 -1.35; Ta -1.65 -1.65 -1.35; Ta 0.00 0.00 -2.83"}, "saddle of the hop": {"energy_over_the_lowest_site_eV": 0.747, "place": "a bridge", "nearest_neighbours_A": "2 Ta at 2.56", "height_over_the_clean_slab's_outermost_atom_A": 2.07, "most_displaced_atom_of_the_slab": "Ta, by 0.09 Å", "adatom's_Bader_charge_e": -0.5, "adatom's_Hirshfeld_moment_muB": 0.0, "change_in_the_work_function_eV": -0.06, "adatom's_rough_share_of_the_motion_along_the_path": 0.98, "atoms_around_the_adatom_A": "Cu 0.00 0.00 0.00; Ta -1.58 0.00 -2.02; Ta 1.58 0.00 -2.02; Ta 0.00 1.65 -3.56; Ta 0.00 -1.65 -3.56; Ta 1.62 -3.24 -2.07; Ta 1.63 3.24 -2.07; Ta -1.63 -3.24 -2.07; Ta -1.63 3.24 -2.07"}}, "clean_surface": {"work_function_eV": {"r²SCAN+rVV10": 3.9, "PBEsol": 3.87, "RPBE": 3.62}, "top_layer's_d_band_centre_from_the_Fermi_level_eV": {"r²SCAN+rVV10": {"Ta": 0.92}}}, "free_atom": {"moment_muB": {"r²SCAN+rVV10": 1.0, "PBEsol": 1.0, "RPBE": 1.0}}, "run_times": ["r²SCAN+rVV10 relaxation of a bulk metal in the DFT code (1 atoms): 12 s on 8 vCPUs (AMD EPYC).", "r²SCAN+rVV10 relaxation of a clean slab (96 atoms): 1,426 s on 16 vCPUs (AMD EPYC).", "search for sites and paths on the learned potential PET-MAD-S v1.6.0 (97 atoms): 111 s on 8 vCPUs (Intel Xeon).", "r²SCAN+rVV10 single points that steer the search in the DFT code, 3 runs (97 atoms): 154 to 409 s each on 16 vCPUs (AMD EPYC).", "search for sites and paths on the learned potential PET-MAD-S v1.6.0, corrected to the DFT points so far, 2 runs (97 atoms): 228 to 242 s each on 8 vCPUs (AMD EPYC).", "convergence of a site or saddle in the DFT code, with no result as it ran out of memory, 6 runs: 402 to 1,995 s each on 16 vCPUs (AMD EPYC 9755, Intel Xeon, Intel Xeon 6975P-C).", "r²SCAN+rVV10 points that settle a minimum, and its search for lower states, in the DFT code (97 atoms): 1,423 s on 32 vCPUs (Intel Xeon).", "r²SCAN+rVV10 points that settle a saddle, and its search for lower states, in the DFT code (97 atoms): 1,186 s on 32 vCPUs (Intel Xeon).", "r²SCAN+rVV10 single point of a clean slab, with the search for lower states, in the DFT code (96 atoms): 3,203 s on 16 vCPUs (AMD EPYC).", "r²SCAN+rVV10 states of a free atom in the DFT code (1 atoms): 31 s on 8 vCPUs (AMD EPYC).", "r²SCAN+rVV10 single points for the adatom's vibrations in the DFT code, 2 runs (97 atoms): 722 to 1,229 s each on 16 vCPUs (AMD EPYC, Intel Xeon).", "PBEsol relaxation of a bulk metal in the DFT code (1 atoms): 8 s on 8 vCPUs (AMD EPYC).", "PBEsol relaxation of a clean slab, 2 runs (96 atoms): 50 to 502 s each on 16 vCPUs (AMD EPYC).", "PBEsol single point of a clean slab, with the search for lower states, in the DFT code (96 atoms): 601 s on 16 vCPUs (AMD EPYC).", "PBEsol states of a free atom in the DFT code (1 atoms): 11 s on 8 vCPUs (AMD EPYC).", "PBEsol points that settle a minimum, and its search for lower states, in the DFT code (97 atoms): 802 s on 32 vCPUs (AMD EPYC 9755).", "PBEsol points that settle a saddle, and its search for lower states, in the DFT code (97 atoms): 1,707 s on 32 vCPUs (Intel Xeon).", "RPBE relaxation of a bulk metal in the DFT code (1 atoms): 9 s on 8 vCPUs (AMD EPYC).", "RPBE relaxation of a clean slab, 2 runs (96 atoms): 108 to 612 s each on 16 vCPUs (AMD EPYC, Intel Xeon).", "RPBE single point of a clean slab, with the search for lower states, in the DFT code (96 atoms): 774 s on 16 vCPUs (Intel Xeon).", "RPBE states of a free atom in the DFT code (1 atoms): 11 s on 8 vCPUs (AMD EPYC).", "RPBE points that settle a minimum, and its search for lower states, in the DFT code (97 atoms): 869 s on 32 vCPUs (AMD EPYC 9755).", "RPBE points that settle a saddle, and its search for lower states, in the DFT code (97 atoms): 1,117 s on 32 vCPUs (AMD EPYC 9755)."]}